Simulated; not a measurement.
{"formula": "Te2Se", "space_group": "P6_3/mmc", "property": "Bader charges", "method": {"name": "r²SCAN+rVV10, with Bader's analysis of the density", "program": "our DFT code", "known_error": "In our tests on over 100 crystals, our DFT code's and VASP's mean charges of an element differed by 0.01 e in the median, and by about 0.3 e at most, in perchlorates, where our DFT code's match a calculation with all the electrons."}, "notes": ["A Bader charge is not an oxidation state: in a salt it's usually smaller, and in an alloy it also counts how the atoms share the space.", "Our own script averages the atoms' charges, and gives any maximum of the density on a bond between two like atoms of a non-metal or metalloid to those atoms.", "Electrons between the atoms, as in an electride, count as an atom's unless the density has a maximum there.", "The values leave out spin–orbit coupling."], "caution": "The crystal's structure or ground state is in some doubt; see the notes after the results.", "structure": {"cell": {"a": 4.103, "c": 11.698}, "sites": [["Te", "4f", "1/3", "2/3", 0.0802], ["Se", "2b", 0, 0, 0.25]], "relaxed_in": "r²SCAN+rVV10", "starting_structure": "a calculated one from the Alexandria database"}, "values": {"mean_charges_e": {"Te": 0.24, "Se": -0.49}, "mean_basin_volumes_Å3": {"Te": 28.5, "Se": 28.3}}, "ground_state": {"method": "r²SCAN+rVV10", "program": "our DFT code", "energy_above_hull_meV_per_atom": 121, "magnetic_order": "none"}, "notes_on_the_results": {"notes": ["The remaining notes are on the crystal's structure and ground state.", "The crystal lies 121 meV per atom above another structure of this formula, one from our own calculations in space group C2, whose strongest bonds, judged by their lengths, form chains.", "The ground state's bands, in r²SCAN+rVV10, touch or overlap only slightly, and that functional can close a real gap.", "Spin–orbit coupling takes the ground state's density of states at the Fermi level from 0.09 to 0.12 per eV per atom."]}, "run_times": {"this_property": ["Our DFT code, r²SCAN+rVV10 single point with Bader charges (6 atoms, 720 k-points): 25 s on 4 vCPUs (Intel Xeon)."]}}